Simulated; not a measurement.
{"property": "XPS core-level shifts at a defect", "host": "monoclinic ZrO₂", "formula": "ZrO2", "space_group": "P2_1/c", "defect": "Ge on a site of Zr next to Sc on a site of Zr", "symbol": "Ge_Zr–Sc_Zr(-1)", "charge": -1, "series": ["Core-level shifts of Ge in monoclinic ZrO₂", "Core-level shifts of Sc in monoclinic ZrO₂", "Core-level shifts of the host's atoms around a guest on a site of Zr next to Sc on a site of Zr in monoclinic ZrO₂"], "method": "Every value is calculated by DFT, and not measured, in the plane-wave PAW program VASP 6.6.1. The cell has 144 sites, on a lattice from r²SCAN in our DFT code, with one mean-value k-point, a cutoff of 410 eV, a finer grid for the density than usual and the PAW files Ge_d_GW, O, Sc_sv and Zr_sv. The start is the lowest state of this charge in an earlier search of many sites, shapes and spins, in r²SCAN and HSE06. Its relaxation is in the meta-GGA r²SCAN, as a closed shell. That state's bonds, charges and core levels are used to choose at most three atoms, within 5.5 Å of the defect. On that structure, r²SCAN, the screened hybrid HSE06 and the GGA PBEsol give each one's binding energy as the difference of two total energies (ΔSCF), without and with a whole core hole. Its electron leaves the cell, the valence electrons relax, and the atoms and the other core electrons are held. The hole has no spin, and there is no spin–orbit coupling. Such an energy holds a constant of the PAW file, so only its shift is given, from a reference in the same supercell. Our own code aligns each cell with the perfect one by its far atoms' core levels, and takes out the potential of a charged defect's images, as Kumagai and Oba's point charges (Phys. Rev. B 89, 195205) in the crystal's calculated static permittivity. Bader charges are from critic2, with the smooth valence density summed in the whole density's basins, so they can differ from all-electron ones. The warm-ups start from neutral atoms' density, which in a charged cell draws a harmless warning from VASP's mixer (BRMIX).", "definitions": "A positive shift is to a higher binding energy. It's that between two peaks of one sample, with one Fermi level, in the limit of few defects. A defect that moves the Fermi level also moves all the peaks together, which isn't counted. A charged defect's own potential is counted, with no screening by free carriers or by a nearby defect of the other sign. The initial-state part is from the Kohn–Sham core level in the ground state, and the screening part is the rest, which is negative where the electrons screen the hole better than at the reference. The final state is the one that an SCF with a closed shell reached, and there are no satellites, widths or intensities. Few atoms lie beside a dilute defect, so a shift doesn't show that its peak could be seen. A small v is a vacancy.", "lab_check": "This method missed its lab check, whose mark was a mean miss of 25%. On 36 shifts of a host's atom with one or two known bonds changed, r²SCAN's mean miss was 0.63 eV, or 56% of the measured shifts' mean size (59% in HSE06 and 52% in PBEsol). Of the 34 that were measured at 0.3 eV or more, it gave 33 the right sign and 1 almost no shift, but it gave the smaller shift of Si–H in silicon the wrong sign. All are lines of O, C, Si, Ge or As, so no metal's line was checked, and none was measured at a lone defect in a bulk crystal. They are of the same bond at a surface, at an interface or in a film, where its strain, screening and charge differ. Our shift was too large in 13 of the 14 where our defect was charged (mostly O–H), and too small in 15 of the 22 where it was neutral. On 6 shifts between two forms of a guest, mostly in heavily doped or implanted samples, r²SCAN's mean miss was 2.55 eV (89%), with every sign right. Most of that miss is from two shifts in SiO₂ between forms of opposite charge, which it made about 2.5 times too large.", "known_error": "In our tests in r²SCAN, a cell about twice as large moved 35 shifts at 16 charged defects by a mean 0.02 eV (1.5% of their mean size) and at most 0.08, and 12 shifts at 6 neutral ones by a mean 0.04 eV (6%) and at most 0.15, at a deep defect in silicon. A cutoff of 600 eV with harder PAW files for the light elements moved 20 shifts by a mean 0.01 eV (0.7%). Like atoms' core levels in the perfect cells differ by up to 0.04 eV, and mostly by under 0.01, so a shift of under 0.1 eV means little. Searching 61 defects again, with three times the random moves, found a lower state at 7 of their 183 stable charges (4%).", "lines": [{"line": "Ge 2p", "atom": "Ge1", "which": "the defect's own Ge", "neighbours_in_r²SCAN": "6 O at 1.86 to 2.23 Å", "Bader_charge_in_r²SCAN_e": 2.47, "against": "the line of Ge_Zr(0) in the same crystal", "shift_eV": {"r²SCAN": -0.15, "HSE06": -0.16, "PBEsol": -0.15}, "agreement_between_methods": "The three methods agree on the sign. They span 0.01 eV, or 7% of their mean size.", "parts_in_r²SCAN_eV": {"initial_state": -0.16, "screening": 0.01}, "alignment_and_images_included_in_r²SCAN_eV": -0.21, "reference_sites_in_r²SCAN": [{"neighbours": "6 O at 1.86 to 2.18 Å", "Bader_charge_e": 2.47}]}, {"line": "Sc 2p", "atom": "Sc2", "which": "the defect's own Sc", "neighbours_in_r²SCAN": "7 O at 2.03 to 2.67 Å", "Bader_charge_in_r²SCAN_e": 2.1, "against": "the line of Sc_Zr(-1) in the same crystal", "shift_eV": {"r²SCAN": 0.0, "HSE06": 0.01, "PBEsol": 0.0}, "agreement_between_methods": "The three methods agree that it's within 0.1 eV of zero. They span 0.01 eV.", "parts_in_r²SCAN_eV": {"initial_state": 0.02, "screening": -0.02}, "alignment_and_images_included_in_r²SCAN_eV": -0.08, "reference_sites_in_r²SCAN": [{"neighbours": "7 O at 2.07 to 2.33 Å", "Bader_charge_e": 2.12}]}, {"line": "O 1s", "atom": "O5", "which": "the O whose bonds the defect changes most, or one of several such, which is on or near a site of its own, 1.9 Å from the nearest part of the defect", "neighbours_in_r²SCAN": "1 Ge at 1.91 Å, 2 Zr at 2.22 to 2.26 Å and 1 Sc at 2.67 Å", "Bader_charge_in_r²SCAN_e": -1.31, "against": "the line of O on the same kind of site in the perfect crystal", "shift_eV": {"r²SCAN": -0.16, "HSE06": -0.2, "PBEsol": -0.18}, "shift_from_the_mean_line_of_all_its_sites_eV": {"r²SCAN": 0.06, "HSE06": 0.05, "PBEsol": 0.04}, "agreement_between_methods": "The three methods agree on the sign. They span 0.04 eV, or 22% of their mean size.", "parts_in_r²SCAN_eV": {"initial_state": -0.04, "screening": -0.12}, "alignment_and_images_included_in_r²SCAN_eV": -0.32, "reference_sites_in_r²SCAN": [{"is_this_atom's": true, "share": 0.5, "neighbours": "4 Zr at 2.15 to 2.27 Å", "Bader_charge_e": -1.36, "shift_from_the_mean_eV": 0.22}, {"share": 0.5, "neighbours": "3 Zr at 2.05 to 2.16 Å", "Bader_charge_e": -1.3, "shift_from_the_mean_eV": -0.22}]}], "structure_in_r²SCAN": {"shape": "One Ge lies on a 7-fold site of Zr, with 6 O at 1.86 to 2.23 Å. One Sc lies on a 7-fold site of Zr, with 7 O at 2.03 to 2.67 Å. Those two atoms are 4.13 Å apart.", "largest_force_eV_per_Å": 0.03, "triplet_above_the_closed_shell_at_this_structure_and_k_point_eV": 4.12, "nearest_and_most_shifted_atoms": {"columns": "atom, x, y and z (Å from the defect's middle), Bader charge (e), and initial-state shift (eV; Ge 2p, O 1s, Sc 2p and Zr 3d) from its own site in the perfect crystal, or for one of the defect's own atoms from its reference", "rows": ["Ge1 0.177 -1.505 -1.400 +2.47 -0.16", "Sc2 -0.177 1.505 1.400 +2.10 +0.02", "O3 -1.341 -0.443 -1.568 -1.30 +0.08", "O4 -0.731 -2.910 -0.540 -1.32 +0.09", "O5 0.978 -0.425 -0.038 -1.31 -0.04", "O6 -0.458 -2.170 -3.107 -1.30 +0.08", "O7 1.716 -2.547 -2.057 -1.34 +0.00", "O8 -1.317 3.016 2.144 -1.30 -0.37", "O9 -1.863 0.378 1.074 -1.29 -0.37", "O10 -0.905 2.187 -0.510 -1.30 -0.31", "O11 0.564 0.004 2.762 -1.37 -0.44", "O12 1.448 2.559 0.389 -1.37 -0.35", "O13 1.362 0.025 -2.514 -1.33 -0.20", "O14 1.049 2.592 3.062 -1.36 -0.33", "O15 1.633 -2.846 0.648 -1.30 -0.81", "Zr16 -2.198 -1.091 -3.475 +2.66 -0.18", "Zr17 2.092 -1.172 1.779 +2.66 -0.34", "Zr18 -0.080 -3.690 1.409 +2.66 -0.35"]}, "references": {"Ge_Zr(0)": "One Ge lies on a 7-fold site of Zr, with 6 O at 1.86 to 2.18 Å.", "Sc_Zr(-1)": "One Sc lies on a 7-fold site of Zr, with 7 O at 2.07 to 2.33 Å."}, "primitive_cell_Å": ["5.1534 0.0000 -0.0098", "0.0000 5.2249 0.0000", "-0.8617 0.0000 5.2606"], "supercell_matrix": [[-1, -2, -1], [1, -2, 1], [-2, 1, 1]], "nearest_image_Å": 12.5}, "run_times": ["r²SCAN relaxation in VASP, with core levels and a triplet's single point, 3 runs (144 atoms): 922 to 2,185 s each on 16 vCPUs (AMD EPYC).", "r²SCAN relaxation of the perfect cell in VASP, with core levels (144 atoms): 244 s on 16 vCPUs (Intel Xeon).", "r²SCAN single point in VASP, and its Bader charges in critic2, 4 runs (144 atoms): 326 to 541 s each on 16 vCPUs (AMD EPYC, Intel Xeon).", "r²SCAN single points without a core hole and with each, in VASP, from a semilocal warm-up, 4 runs (144 atoms): 432 to 724 s each on 16 vCPUs (AMD EPYC, Intel Xeon).", "HSE06 single point without a core hole, in VASP, from a semilocal warm-up, 4 runs (144 atoms): 681 to 1,531 s each on 16 vCPUs (AMD EPYC, Intel Xeon).", "HSE06 single point with a core hole, in VASP, from a semilocal warm-up, 7 runs (144 atoms): 869 to 1,743 s each on 16 vCPUs (AMD EPYC).", "PBEsol single points without a core hole and with each, in VASP, from a semilocal warm-up, 4 runs (144 atoms): 310 to 1,200 s each on 16 vCPUs (AMD EPYC, Intel Xeon).", "PBEsol single point without a core hole, in VASP, from a semilocal warm-up (144 atoms): 203 s on 16 vCPUs (AMD EPYC)."]}